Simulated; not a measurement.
{"formula": "K5Pu3O12", "space_group": "P-62m", "property": "orbital make-up of the electronic states", "method": {"name": "r²SCAN+U (U = 1 eV on Pu), with Löwdin's projections of the states", "program": "dft", "known_error": "We haven't tested it with a U on an f shell, and without a U another choice of orbitals often changes a share by 10 to 60% of itself, and typically moves a centre by 0.1 eV, or by 0.3 for an early metal's d and 0.7 for a metal's p."}, "notes": ["The DFT code projects the states on free atoms' orbitals, made orthogonal by Löwdin's method, and our own script averages over energy, so counts and shares are approximate.", "A shell's centre is the mean energy of the middle 80% of its filled states, over all its element's atoms, and its marks are the means around their 10% and 90% points. Its count includes its share of the bonds, so a formally empty shell has one too.", "What a shell has below the lowest energy that is counted, as in the 2s bands of N, O and F, is left out, so its count can be short.", "Energies are from the Fermi level, and states are counted down to −12 eV, or −17 for K 3p. A shell may have gaps between its marks, so its centre is a mean and needn't be a level. Weight in a distant band can pull a mark far out, and the centre too.", "The U lowers the filled states of the shell that it acts on and raises the empty ones, so these figures depend on its size.", "In reality the 5f states of Pu are much changed by spin–orbit coupling and by correlation, which are left out, so their figures are only a rough guide.", "Densities of states are of both spins, and are converged to about 5%, except beside narrow peaks and in dips. Those at the Fermi level are averaged over about 0.1 eV, so beside a steep edge they take in its tail.", "The empty d shell of K isn't projected on, though those of Ca, Sr and Ba are. So the other atoms' figures take in part of that weight, and can read up to about a fifth higher than they would beside one of those three.", "The rest of the states lies in shells that aren't named, such as most elements' outer s, or in no orbital, as between the atoms. Most metals' empty p shells aren't projected on, so their neighbours' counts and shares take in part of that weight.", "The d shell of Pu is wide enough to take in part of the neighbours' states, so its weight in the filled states and at the Fermi level can be too high.", "The remaining notes are on the crystal's structure and ground state.", "r²SCAN+U can choose the wrong magnetic order, or give one to a crystal that really has none."], "caution": "The crystal's structure or ground state is in some doubt; see the notes after the results.", "structure": {"cell": {"a": 10.671, "c": 3.466}, "sites": [["K", "2c", "1/3", "2/3", 0], ["K", "3f", 0.2822, 0, 0], ["Pu", "3g", 0.6591, 0, 0.5], ["O", "3f", 0.5356, 0, 0], ["O", "3f", 0.7815, 0, 0], ["O", "6k", 0.2006, 0.7637, 0.5]], "relaxed_in": "r²SCAN+U (U = 1 eV on Pu)", "starting_structure": "a calculated one from the Alexandria database"}, "values": {"filled_shells": {"K 3p": {"electrons_per_atom": 6.0, "centre_eV": -12.82, "lower_mark_eV": -13.1, "upper_mark_eV": -12.7}, "Pu 6d": {"electrons_per_atom": 1.6, "centre_eV": -4.27, "lower_mark_eV": -5.0, "upper_mark_eV": -2.7}, "Pu 5f": {"electrons_per_atom": 4.7, "centre_eV": -2.87, "lower_mark_eV": -4.1, "upper_mark_eV": -1.5}, "O 2p": {"electrons_per_atom": 4.6, "centre_eV": -3.27, "lower_mark_eV": -4.7, "upper_mark_eV": -1.7}}, "states_at_the_fermi_level_per_eV_per_atom": 0.045, "mean_states_per_eV_per_atom_in_ranges_from_the_fermi_level": {"−1.5 to 0 eV": 0.17, "−0.3 to 0 eV": 0.044, "0 to 0.3 eV": 0.052, "0 to 1.5 eV": 0.43}, "shares_at_the_fermi_level_percent": {"Pu 5f": 51, "O 2p": 40, "Pu 6d": 2, "the rest": 7}, "states_at_the_fermi_level_per_eV_per_atom_of_its_element": {"Pu 6d": 0.007, "Pu 5f": 0.15, "O 2p": 0.03}}, "ground_state": {"method": "r²SCAN+U", "program": "dft", "energy_above_hull_meV_per_atom": 15, "magnetic_order": "ferromagnetic", "kind_of_order_is_decided_in_this_method": false}, "notes_on_the_results": {"notes": ["Within 1.5 eV of the Fermi level the density of states, per eV and atom and averaged over about 0.1 eV, is highest (1.18) at +1.30 eV. Within 1.5 eV of the Fermi level it is lowest (0.043) at −0.45 eV.", "The remaining notes are on the crystal's structure and ground state.", "The ground state's moments on plutonium are the spins alone, without the orbital moments that spin–orbit coupling brings. The real moments on plutonium, and their order, may be quite different, or they may vanish.", "The magnetic order is undecided, since the lowest states are too close to rank with confidence.", "The electrons with a U may settle in several states, and this is the lowest that a search found in this cell.", "The crystal comes out as a metal with its U, which suits insulators: a U favours moments, and an order of charges or orbitals that would open a gap can be missed."]}, "run_times": {"this_property": ["r²SCAN+U single point with density of states (20 atoms, 160 k-points, 931-point k-mesh for the density of states, spin-polarised): 1.7 min on 16 vCPUs (AMD EPYC)."]}}